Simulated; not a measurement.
{"formula": "Bi2MnTeO8", "space_group": "C2/m", "property": "magnetic moments under pressure", "method": {"name": "r²SCAN+U (U = 1.7 eV on Mn), from cells of slightly less and more volume with the shape and atoms relaxed, at 0 K", "program": "dft", "known_error": "In our tests of r²SCAN on three strongly magnetic metals, the net moment's fall with pressure was within 12% of the measured one in two of them, but three times too small in YFe₂, and in 29 crystals whose d ln m/d ln V was 1 or more, another meta-GGA found no magnetic order in half, and typically differed by a factor of two in the rest."}, "notes": ["The values leave out spin–orbit coupling.", "The remaining notes are on the crystal's structure and ground state.", "r²SCAN+U can choose the wrong magnetic order, or give one to a crystal that really has none.", "With a U, an order of the d orbitals can distort a crystal far more than it really does."], "caution": "Some of these results are doubtful; see the notes after them.", "values": {"log_moment_slope_with_log_volume": 0.33, "hydrostatic_bulk_modulus_GPa": 122}, "structure": {"cell": {"a": 7.145, "b": 6.792, "c": 6.772, "beta": 95.6}, "sites": [["Bi", "4i", 0.4869, 0, 0.2445], ["Mn", "2a", 0, 0, 0], ["Te", "2c", 0, 0, 0.5], ["O", "4g", 0, 0.2771, 0], ["O", "4h", 0, 0.2845, 0.5], ["O", "4i", 0.1508, 0, 0.2702], ["O", "4i", 0.202, 0, 0.7088]], "relaxed_in": "r²SCAN+U (U = 1.7 eV on Mn)", "starting_structure": "a calculated one from the Alexandria database"}, "ground_state": {"method": "r²SCAN+U", "program": "dft", "energy_above_hull_meV_per_atom": 151, "magnetic_order": "antiferromagnetic"}, "notes_on_the_results": {"notes": ["With 2% less and more volume (steps of 0.02 in ln V), and the shape and atoms relaxed, in the same magnetic order, the pressure changes by +2.71 and −2.18 GPa, which is a bulk modulus of 122 GPa. Each 1% of volume changes a by 0.53%, b by 0.20% and c by 0.33%, and the angles too.", "The integral of the spin density's size, which is 0.40 μB per atom, changes by −0.60% when squeezed and by +0.71% when stretched, so d ln m/d ln V is 0.33.", "Its elastic constants didn't settle whether the structure is mechanically stable, and these results are for it with its symmetry kept.", "The remaining notes are on the crystal's structure and ground state.", "The crystal comes out as a metal with its U, which suits insulators: a U favours moments, and an order of charges or orbitals that would open a gap can be missed.", "r²SCAN+U can leave a compound of trivalent Mn without a gap, and in another magnetic order, where the real one is an insulating antiferromagnet.", "The search for its ground state included starts in which octahedra of Mn had been given a Jahn–Teller distortion, and the lowest state came from those. Other distortions weren't searched for, so the crystal may be unstable against one.", "Its competing phases had fewer starts in their searches, so one with Mn may have a lower state too, which would raise the energy above the hull."]}, "run_times": {"this_property": ["r²SCAN+U relaxation in a fixed cell, 9 runs (24 atoms, 288 k-points, spin-polarised): from 95 s (4 steps) to 3.3 min (5 steps) on 16 vCPUs (Intel Xeon), summing to 21 min."]}}